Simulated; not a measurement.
{"formula": "Rb2PuSnSe4", "space_group": "P2/m", "property": "altermagnetism and spin splitting", "method": {"name": "r²SCAN+rVV10", "program": "dft", "known_error": "Its classing of a given order agreed with a second analysis for all 137 antiferromagnets in our tests, so it is as sure as the calculated order and structure."}, "notes": ["The values leave out spin–orbit coupling.", "The remaining notes are on the crystal's structure and ground state.", "A partly filled 5f shell has several states in r²SCAN, and a calculation can end in one that is up to 0.1 eV per atom above the lowest, with another gap and another ranking of the magnetic orders.", "The moments on plutonium are the spins alone, without the orbital moment, which opposes the spin and is usually as large or larger. The real moments on plutonium, and their order, may be quite different, or they may vanish. With five 5f electrons plutonium's real moment is about 1 μB at most, and with six it is zero, so a larger spin here doesn't mean a larger real moment.", "r²SCAN puts the filled 5f levels of plutonium too high and the empty ones too low, so the real gap may be much wider than r²SCAN's.", "The ground state's two gaps alone don't show whether spin–orbit coupling has inverted the bands.", "r²SCAN+rVV10 can choose the wrong magnetic order, or give one to a crystal that really has none."], "values": {"is_altermagnet": false, "largest_spin_moment_within_a_sphere_μB": 4.47}, "structure": {"cell": {"a": 7.482, "b": 4.283, "c": 8.154, "beta": 107.27}, "sites": [["Rb", "1a", 0, 0, 0], ["Rb", "1e", 0.5, 0.5, 0], ["Pu", "1f", 0, 0.5, 0.5], ["Sn", "1g", 0.5, 0, 0.5], ["Se", "2m", 0.2256, 0, 0.696], ["Se", "2n", 0.2558, 0.5, 0.3039]], "relaxed_in": "r²SCAN+rVV10", "starting_structure": "a calculated one from the Alexandria database"}, "ground_state": {"method": "r²SCAN+rVV10", "program": "dft", "energy_above_hull_meV_per_atom": 45, "magnetic_order": "antiferromagnetic"}, "notes_on_the_results": {"notes": ["In the calculated order, spins are opposed in all of the Pu–Pu pairs at 4.28 Å. The real crystal's pattern can be another.", "It isn't an altermagnet, since a translation takes one spin's atoms to the other's, which makes the two spins' bands the same at every k-point. None of the orders that were searched is one."]}}